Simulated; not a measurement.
{"material": "amorphous SiO₂/largely crystalline HfO₂ with an oxide layer of 50% Ge and 50% Pm", "family": "dipole layers between amorphous silica and largely crystalline hafnia", "design": {"dopant": "Pm", "codopant": "Ge", "share": 50}, "added_cations_1e14_per_cm2": {"Ge": 3.63, "Pm": 3.63}, "method": "Learned potentials made this structure. NEP89 quenched the two films, and PET-MAD relaxed them, and then, with every mass set to 25 u, melted the middle of the stack at 5000 K, held it at 3200 K for 4.5 ps, cooled it to 1400 K in 9 ps and then to 100 K, and relaxed it. r²SCAN in our DFT code at 500 eV (PAW, Γ point, dipole correction) then relaxed it for up to 12 steps, towards 0.12 eV/Å. Atoms tagged 0 stayed where the potentials put them, and those tagged 2 moved as one body. The undoped stacks' and crystalline oxides' values were calculated beforehand in our DFT code, with the same PAW files. A threshold shift is the vacuum step of a blank, which is the same stack with a layer of HfO₂, less this stack's. The learned potential is poor for open 4f shells, so it melted La in place of Pm, and only the DFT relaxation tells the two apart. There Pm is trivalent, with its 4f electrons held in the core, so their levels are left out of the gap.", "check_against_measurements": "This method missed its check: for six elements, differences between mean shifts were 0.32 V off, where 0.25 was allowed and predicting no change gives 0.44. That supports a large change's direction, and not its size. The other quantities are unchecked. No measured shift was compared for Ge. No measured shift was compared for Pm.", "limits": "There is no silicon channel, gate metal or fixed charge, and the layer was put at the interface by hand. The potentials have no explicit long-range electrostatics. PET-MAD's energies favour large dipoles more than r²SCAN's do, so it probably exaggerates differences between layers. The slab's free faces can set its gap. The melt's height is fixed by an assumed volume for each oxide, which the added thickness mostly repeats.", "note": "This is one small glass. Its step scatters from glass to glass by 0.6 to 1.2 V, depending on the layer, so only the mean of many is a prediction. A state's shares are as our DFT code divides it among the atoms, and another division would give other shares.", "caution": "Some of these results are doubtful; see the notes after them.", "zero_of_the_shifts": "The blank only adds HfO₂ to HfO₂, which should shift nothing, yet its vacuum step lies 0.26 ± 0.05 V from that of the stack with no layer, for an unknown cause. So the zero of these shifts is unsure by about that much, and those from the blank were mostly more negative than the measured ones. This layer's mean shift is negative from the blank and positive from the stack with no layer, so the calculation doesn't show which way it moves a threshold.", "threshold_shift_of_all_cells_V": {"mean": -0.233, "standard_error": 0.072, "cells": 126, "mean_from_the_stack_with_no_layer": 0.036}, "r2SCAN": {"vacuum_step_hafnia_less_silica_eV": -2.324, "slab_gap_eV": 3.004, "highest_filled_state_shares": {"O": 0.95, "Si": 0.03, "Hf": 0.0, "Pm": 0.01, "Ge": 0.0}, "lowest_empty_state_shares": {"O": 0.59, "Si": 0.01, "Hf": 0.09, "Pm": 0.03, "Ge": 0.28}, "threshold_shift_V": 1.777, "largest_force_left_eV_per_angstrom": 0.119, "dopants": {"Ge": {"effective_coordination_number": 3.87, "oxygen_bond_angstrom": 1.769, "share_of_its_oxygens_on_Si": 0.14, "share_of_its_oxygens_on_Hf": 0.5}, "Pm": {"effective_coordination_number": 4.87, "oxygen_bond_angstrom": 2.331, "share_of_its_oxygens_on_Si": 0.56, "share_of_its_oxygens_on_Hf": 0.25}}, "Si_O_Si_bridges": 42, "oxygens_on_one_Si": 12, "O_O_bonds": 0}, "structure_from_the_learned_potentials": {"cell_angstrom": [10.5, 10.5, 29.0], "elements": "O O Si Si O O O O O Si O O O Si Si Si O O Si O Si O O Si O Si O Si O O O O O O O Si Si O Si O Si Si Si O O O Si Si O Si O O O O Si O O Si O O O O O O Si O O O O O Si O Hf O O O O Hf Hf Hf O O O O O Hf O Hf O Hf O O O O Hf Hf O O Hf O O O Hf Hf Hf O O O O Hf O O Hf O O Hf Hf O O O O O O O O Hf O Hf O O O O Hf O O O Hf Hf O Hf O O Hf O O Pm Pm Ge Ge Pm O O Ge O O Pm O O O O O Ge O O O O", "tags": "0101110001010011111010110011101101100000001000010100000110111011010100112212122211112121211122221212111212221122211211221221111211121221222112121111111111111111111111", "positions_angstrom": [[4.548, 9.423, 6.099], [9.805, 3.459, 9.179], [1.286, 8.733, 8.708], [0.563, 2.514, 9.567], [4.091, 1.582, 12.852], [3.481, 0.68, 10.375], [8.358, 1.677, 8.269], [8.595, 7.397, 7.562], [8.01, 4.345, 7.374], [4.794, 6.071, 10.027], [7.079, 8.586, 5.609], [0.346, 1.461, 10.767], [4.397, 6.359, 8.486], [4.321, 5.8, 6.989], [6.399, 4.393, 11.619], [3.483, 0.341, 12.007], [8.858, 8.501, 9.971], [7.686, 5.356, 12.086], [0.718, 4.032, 13.135], [0.946, 1.65, 8.251], [9.364, 7.278, 9.01], [2.76, 8.645, 8.02], [5.895, 1.332, 9.507], [5.325, 9.923, 16.031], [8.089, 6.135, 5.383], [7.242, 4.876, 6.03], [7.489, 8.979, 12.288], [4.315, 1.813, 9.597], [4.508, 9.628, 12.205], [6.336, 0.711, 5.127], [5.274, 7.36, 10.802], [3.334, 5.582, 10.647], [6.229, 2.314, 7.166], [5.218, 4.924, 12.592], [2.234, 3.97, 12.435], [0.662, 1.818, 6.64], [0.393, 9.435, 6.033], [3.767, 2.085, 8.101], [6.037, 2.273, 5.569], [2.039, 2.406, 6.064], [8.977, 3.139, 7.838], [6.831, 1.205, 8.167], [0.735, 10.467, 11.287], [0.237, 0.528, 5.734], [6.647, 10.227, 7.546], [4.456, 2.57, 5.428], [3.451, 2.866, 6.683], [8.893, 8.61, 11.615], [1.895, 8.942, 5.591], [2.855, 4.082, 10.89], [9.952, 2.892, 6.555], [6.951, 3.549, 5.057], [3.434, 4.455, 6.966], [9.718, 8.455, 5.44], [8.378, 7.651, 5.975], [3.131, 3.488, 16.306], [1.694, 3.595, 9.905], [3.227, 8.516, 6.446], [9.926, 9.824, 11.98], [10.254, 7.833, 15.73], [1.923, 0.041, 12.378], [3.613, 6.975, 6.119], [6.809, 2.864, 11.8], [5.965, 4.915, 10.107], [6.135, 9.835, 6.048], [9.061, 5.925, 9.869], [0.512, 7.299, 8.884], [9.5, 7.16, 12.147], [0.296, 9.447, 7.646], [5.799, 5.492, 6.423], [9.148, 5.697, 11.482], [1.266, 9.519, 10.092], [1.539, 0.137, 22.413], [5.374, 8.891, 21.934], [9.18, 9.248, 17.926], [0.17, 0.141, 23.886], [6.47, 7.145, 20.31], [9.376, 1.887, 23.513], [1.538, 7.137, 22.412], [9.376, 8.885, 23.516], [6.724, 5.349, 18.572], [6.514, 2.099, 18.26], [4.028, 0.497, 19.55], [1.225, 8.932, 17.95], [5.419, 7.14, 23.892], [7.767, 7.092, 18.639], [8.23, 0.137, 23.942], [5.173, 5.338, 19.825], [2.65, 1.887, 22.13], [0.077, 5.301, 19.793], [8.811, 1.438, 15.051], [6.017, 2.353, 14.684], [0.171, 7.14, 23.887], [8.23, 3.638, 23.94], [4.123, 8.886, 23.517], [6.787, 7.137, 22.418], [7.892, 3.812, 16.539], [0.123, 5.393, 21.929], [2.7, 0.145, 18.137], [7.898, 1.887, 22.13], [4.936, 8.375, 16.342], [4.409, 6.156, 17.794], [7.931, 3.705, 18.599], [1.538, 3.637, 22.413], [5.161, 8.87, 19.878], [8.23, 7.136, 23.943], [5.419, 0.139, 23.891], [7.899, 5.388, 22.129], [5.109, 5.936, 14.961], [5.187, 2.103, 19.855], [7.901, 8.886, 22.13], [5.419, 3.639, 23.892], [4.122, 5.386, 23.518], [1.31, 7.112, 20.117], [1.217, 3.639, 20.329], [4.123, 1.886, 23.519], [7.724, 0.194, 18.676], [6.589, 3.632, 20.34], [0.124, 8.891, 21.93], [5.372, 5.392, 21.935], [9.26, 5.467, 18.167], [0.17, 3.638, 23.885], [2.978, 3.638, 23.94], [9.305, 7.294, 19.923], [0.235, 3.243, 16.43], [0.05, 1.916, 19.8], [4.089, 3.693, 19.538], [6.788, 0.136, 22.419], [6.458, 0.197, 20.282], [9.034, 1.797, 18.269], [9.322, 3.655, 20.025], [2.978, 0.137, 23.941], [2.718, 7.049, 18.606], [0.123, 1.892, 21.928], [2.652, 8.887, 22.126], [1.302, 0.116, 20.113], [9.375, 5.387, 23.515], [6.787, 3.638, 22.418], [5.372, 1.892, 21.934], [7.218, 2.015, 16.073], [0.549, 2.487, 13.768], [2.977, 7.137, 23.94], [10.428, 8.997, 19.814], [2.651, 5.387, 22.128], [0.587, 5.068, 14.337], [4.181, 3.678, 14.201], [6.406, 0.811, 12.708], [5.494, 6.712, 16.42], [1.795, 3.547, 17.323], [5.56, 7.682, 12.924], [1.527, 5.178, 18.136], [3.594, 8.823, 18.574], [10.469, 1.861, 15.315], [6.683, 0.096, 16.777], [3.941, 6.972, 20.162], [9.393, 5.635, 15.727], [9.235, 0.086, 20.12], [0.61, 0.318, 16.081], [7.272, 6.901, 16.605], [10.188, 4.515, 11.949], [1.635, 2.009, 18.299], [10.453, 9.232, 16.65], [4.111, 3.119, 10.539], [6.678, 8.843, 18.592], [3.997, 0.235, 16.634], [5.74, 9.969, 14.5]]}, "structure_after_r2SCAN": {"cell_angstrom": [10.5, 10.5, 29.0], "elements": "O O Si Si O O O O O Si O O O Si Si Si O O Si O Si O O Si O Si O Si O O O O O O O Si Si O Si O Si Si Si O O O Si Si O Si O O O O Si O O Si O O O O O O Si O O O O O Si O Hf O O O O Hf Hf Hf O O O O O Hf O Hf O Hf O O O O Hf Hf O O Hf O O O Hf Hf Hf O O O O Hf O O Hf O O Hf Hf O O O O O O O O Hf O Hf O O O O Hf O O O Hf Hf O Hf O O Hf O O Pm Pm Ge Ge Pm O O Ge O O Pm O O O O O Ge O O O O", "tags": "0101110001010011111010110011101101100000001000010100000110111011010100112212122211112121211122221212111212221122211211221221111211121221222112121111111111111111111111", "positions_angstrom": [[4.548, 9.423, 6.099], [9.807, 3.458, 9.186], [1.286, 8.733, 8.708], [0.601, 2.555, 9.552], [4.165, 1.638, 12.898], [3.557, 0.728, 10.428], [8.358, 1.677, 8.269], [8.595, 7.397, 7.562], [8.01, 4.345, 7.374], [4.837, 6.176, 10.019], [7.079, 8.586, 5.609], [0.438, 1.52, 10.781], [4.397, 6.359, 8.486], [4.321, 5.8, 6.989], [6.441, 4.561, 11.666], [3.554, 0.392, 12.049], [8.892, 8.567, 9.932], [7.819, 5.358, 12.097], [0.935, 4.291, 13.117], [0.946, 1.65, 8.251], [9.369, 7.31, 8.996], [2.76, 8.645, 8.02], [5.928, 1.371, 9.524], [5.902, 10.327, 16.108], [8.089, 6.135, 5.383], [7.242, 4.876, 6.03], [7.538, 9.142, 12.21], [4.35, 1.856, 9.594], [4.626, 9.741, 12.344], [6.336, 0.711, 5.127], [5.324, 7.492, 10.733], [3.383, 5.672, 10.631], [6.229, 2.314, 7.166], [5.33, 5.246, 12.655], [2.411, 4.07, 12.393], [0.662, 1.818, 6.64], [0.393, 9.435, 6.033], [3.767, 2.085, 8.101], [6.037, 2.273, 5.569], [2.039, 2.406, 6.064], [8.977, 3.139, 7.838], [6.831, 1.205, 8.167], [0.817, 10.515, 11.274], [0.237, 0.528, 5.734], [6.647, 10.227, 7.546], [4.456, 2.57, 5.428], [3.451, 2.866, 6.683], [8.944, 8.718, 11.564], [1.895, 8.942, 5.591], [2.903, 4.17, 10.814], [9.952, 2.892, 6.555], [6.951, 3.549, 5.057], [3.434, 4.455, 6.966], [9.718, 8.455, 5.44], [8.378, 7.651, 5.975], [3.693, 3.926, 16.076], [1.718, 3.666, 9.866], [3.227, 8.516, 6.446], [9.996, 9.894, 11.958], [10.995, 8.206, 15.815], [1.996, 0.074, 12.385], [3.613, 6.975, 6.119], [6.603, 3.004, 11.946], [6.014, 5.026, 10.151], [6.135, 9.835, 6.048], [9.076, 5.973, 9.875], [0.512, 7.299, 8.884], [9.517, 7.272, 12.133], [0.296, 9.447, 7.646], [5.799, 5.492, 6.423], [9.239, 5.786, 11.48], [1.315, 9.544, 10.084], [2.395, 0.643, 22.412], [6.229, 9.398, 21.932], [9.899, 9.68, 17.92], [1.026, 0.647, 23.884], [7.331, 7.653, 20.321], [10.232, 2.393, 23.512], [2.394, 7.644, 22.41], [10.232, 9.392, 23.514], [7.585, 5.856, 18.594], [7.287, 2.622, 18.226], [4.879, 1.016, 19.53], [1.953, 9.466, 17.958], [6.275, 7.646, 23.89], [8.594, 7.618, 18.631], [9.086, 0.643, 23.94], [6.034, 5.82, 19.821], [3.506, 2.393, 22.128], [0.914, 5.811, 19.756], [9.29, 1.748, 15.389], [6.368, 2.552, 14.647], [1.027, 7.646, 23.885], [9.086, 4.144, 23.939], [4.979, 9.392, 23.515], [7.643, 7.644, 22.416], [8.525, 4.286, 16.468], [0.979, 5.899, 21.927], [3.408, 0.641, 18.236], [8.754, 2.394, 22.128], [5.6, 8.83, 16.682], [5.236, 6.545, 17.806], [8.762, 4.196, 18.537], [2.394, 4.144, 22.411], [5.966, 9.392, 19.889], [9.086, 7.643, 23.941], [6.275, 0.645, 23.889], [8.755, 5.894, 22.127], [5.838, 6.566, 14.907], [6.025, 2.606, 19.866], [8.757, 9.393, 22.128], [6.275, 4.145, 23.891], [4.978, 5.893, 23.517], [2.173, 7.572, 20.117], [2.049, 4.144, 20.342], [4.979, 2.392, 23.517], [8.516, 0.691, 18.62], [7.459, 4.11, 20.334], [0.98, 9.398, 21.928], [6.228, 5.898, 21.933], [10.069, 5.957, 18.116], [1.026, 4.145, 23.883], [3.834, 4.144, 23.939], [10.163, 7.764, 19.908], [0.849, 3.719, 16.463], [0.846, 2.448, 19.814], [4.933, 4.189, 19.578], [7.644, 0.642, 22.417], [7.312, 0.722, 20.274], [9.83, 2.303, 18.347], [10.158, 4.193, 19.993], [3.834, 0.643, 23.939], [3.589, 7.504, 18.62], [0.979, 2.398, 21.926], [3.508, 9.394, 22.124], [2.129, 0.626, 20.143], [10.231, 5.893, 23.513], [7.643, 4.144, 22.416], [6.228, 2.399, 21.933], [7.624, 2.529, 16.055], [0.761, 2.803, 13.831], [3.833, 7.643, 23.938], [11.238, 9.491, 19.813], [3.506, 5.894, 22.126], [0.895, 5.434, 14.215], [4.48, 3.637, 13.95], [6.444, 0.87, 12.708], [6.251, 7.217, 16.406], [2.468, 4.022, 17.23], [5.739, 7.805, 12.838], [2.316, 5.625, 18.099], [4.257, 9.343, 18.786], [10.928, 2.276, 15.465], [7.218, 0.595, 16.802], [4.809, 7.436, 20.166], [9.988, 6.12, 15.768], [10.038, 0.546, 20.094], [1.231, 0.774, 16.084], [8.025, 7.396, 16.611], [10.356, 4.681, 11.944], [2.376, 2.523, 18.281], [11.183, 9.664, 16.646], [4.151, 3.193, 10.491], [7.471, 9.347, 18.614], [4.57, 0.66, 16.649], [6.194, 10.16, 14.561]]}, "notes_on_the_results": {"known_limit": "Where our DFT code holds a lanthanide's 4f shell in the core, it uses pslibrary's PAW files with an added f projector. That projector was set by agreement with VASP, so a repeat in VASP isn't wholly independent. "}, "run_times": ["melt and quench of 2 cells with the learned potential PET-MAD, 64 runs (166 atoms): 2,229 to 7,440 s each on 4 vCPUs (AMD EPYC, Intel Xeon).", "r²SCAN relaxation in our DFT code, 127 runs (166 atoms): 146 to 2,264 s each on 16 vCPUs (AMD EPYC, Intel Xeon).", "HSE06 single point in our DFT code, 4 runs (166 atoms): 524 to 1,050 s each on 16 vCPUs (AMD EPYC, Intel Xeon)."]}